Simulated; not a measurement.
{"reaction": "AlBr3(OMe2) → AlBr3 + Me2O", "what": "Loss of OMe2 from tribromo(dimethyl ether)aluminium as a neutral molecule, in the gas", "ligands": {"OMe2": "dimethyl ether"}, "about": "Each species is calculated as one uncharged molecule in vacuum, in its lowest form found, whatever its form in a real solid, liquid or vapour. Molecules are chosen to fill series, and some have never been made.", "series": ["Loss of OMe2 from MBr3(OMe2) as a neutral molecule, in the gas", "Loss of L from AlBr3L as a neutral molecule, in the gas", "Loss of OMe2 from Al(OMe2)Z3 as a neutral molecule, in the gas"], "method": {"program": "The DFT code, in Gaussian basis sets, with all electrons and scalar relativity (X2C).", "structures": "Shapes, conformers and spins were searched with the learned potential OrbMol-v2. The lowest few of each spin were then relaxed in PBE0-D3(BJ), which also gave the harmonic vibrations. That used x2c-TZVPPall on C and H, and the energies' basis on other atoms.", "energies": "Single points on those structures, each with a search for lower electronic states, in x2c-TZVPPall (quadruple zeta from K on) with added diffuse functions, and with no counterpoise correction. Open shells are unrestricted, and so is a singlet where that lowers it. Each species has the spin that is lowest in ωB97M-V, which is the main method. ωB97M(2) is a double hybrid.", "CCSD(T)": "On restricted Hartree–Fock orbitals, in x2c-TZVPPall, plus MP2's change on going to x2c-QZVPPall with added diffuse functions. Hf to Hg instead have cc-pwCVTZ-PP and cc-pwCVQZ-PP, with core potentials. The valence is correlated, with any shells just under it, and the rest is frozen. It isn't extrapolated to a complete basis.", "thermal_terms": "An ideal gas at 1 bar, of rigid rotors with PBE0-D3(BJ)'s unscaled harmonic vibrations. The entropy of modes under about 100 cm⁻¹ is damped by Grimme's formula. Only one conformer counts, so entropies and free energies of floppy molecules are rough. All the methods share these terms, and the spin–orbit shift.", "charges_and_bond_orders": "Intrinsic charges and spin populations come from the DFT code's own form of intrinsic atomic orbitals, and bond orders are Wiberg–Mayer indices in similar orbitals.", "spin_orbit_coupling": "Only degenerate radicals' first-order lowering is counted, from their PBE0 orbitals, or for a free atom from the DFT code's built-in PBE atom."}, "check_against_measurements": "On 25 measured binding enthalpies of neutral ligands (mostly CO on transition metals, and amines and ethers on group 13), ωB97M-V is off by a mean of 13 kJ/mol (12%), and misses the marks that were set beforehand. Its changes between like molecules are 52% off, and 23 of the 27 clear ones have the right sign. The other methods' mean errors are PBE0-D3(BJ) 14% (a miss), r²SCAN-D4 17% (a miss), ωB97M(2) 27% (a miss), CCSD(T) 9.9% on 18. CCSD(T)'s leaves out 2 cases with a free Cu atom or opposed spins, withheld by a rule made after this check showed that such values can be far off.", "check_of_the_search": "Of 139 random reactions that were searched again, with 2.5 times the effort and other random starts, 0 of 263 species and 2 of 32 saddles came out over 4 kJ/mol lower. The largest fall in a barrier was 41 kJ/mol (13%). The reaction enthalpies moved by a mean of 0.1 kJ/mol (0.04%). That leaves out 1 whose repeat hadn't ended.", "products_less_reactants": {"enthalpy_at_298_K_kJ_per_mol": {"ωB97M-V": 131.5, "PBE0-D3(BJ)": 125.3, "r²SCAN-D4": 126.0, "ωB97M(2)": 131.5, "CCSD(T)": 134.5}, "agreement": "The 5 values agree on its sign. They span 9 kJ/mol, or 7% of ωB97M-V's.", "its_parts_kJ_per_mol": {"ωB97M-V electronic energy": 139.6, "spin–orbit shift": 0.0, "PBE0-D3(BJ) zero-point energy": -7.8, "heating to 298 K": -0.3}, "PBE0-D3(BJ)_entropy_at_298_K_J_per_mol_K": 155, "ωB97M-V_Gibbs_energy_at_1_bar_kJ_per_mol": {"298 K": 85, "500 K": 52, "700 K": 20}, "D3(BJ)_dispersion's_part_of_PBE0's_value_kJ_per_mol": 18.4}, "the_broken_bond_in_PBE0-D3(BJ)": {"ligand": "OMe2", "distances_Å": {"Al–O": 1.92}, "bond_order": 0.36, "relaxed_force_constant_N_per_m": 134, "ligand's_intrinsic_charge_e": 0.22, "ligand's_Bader_charge_e": -0.01, "electronic_energy_to_part_the_unrelaxed_fragments_kJ_per_mol": 172, "their_relaxation_afterwards_kJ_per_mol": {"the rest": -32, "the ligand": -7}}, "ceilings_on_the_rate": {"method": "A rough ceiling, as no path was searched: the equilibrium constant, times the rate at which the two products would rejoin if every collision of hard spheres 5 Å across did so, and at most kT/h. A barrier to rejoining, a change of spin or the need to line up makes the real rate lower, perhaps by powers of ten. It's the forward rate alone, in the high-pressure limit, so a small molecule at a reactor's pressure can be far slower, and a surface far faster. The rates aren't checked against measurements, and an error of 10 kJ/mol changes one 8-fold at 300 °C. The methods share their entropies, whose error can be tenfold too, and isn't in the spread.", "200 °C": {"log10_of_the_rate_per_s": {"ωB97M-V": 3.6, "PBE0-D3(BJ)": 4.2, "r²SCAN-D4": 4.2, "ωB97M(2)": 3.5, "CCSD(T)": 3.2}, "spread_across_methods_in_powers_of_ten": 1.0, "in_ωB97M-V": {"set_by": "the products' parting", "ΔH_kJ_per_mol": 129, "log10_of_the_prefactor_of_exp(−ΔH/RT)_per_s": 17.8}}, "300 °C": {"log10_of_the_rate_per_s": {"ωB97M-V": 6.1, "PBE0-D3(BJ)": 6.6, "r²SCAN-D4": 6.6, "ωB97M(2)": 6.1, "CCSD(T)": 5.8}, "spread_across_methods_in_powers_of_ten": 0.8, "in_ωB97M-V": {"set_by": "the products' parting", "ΔH_kJ_per_mol": 127, "log10_of_the_prefactor_of_exp(−ΔH/RT)_per_s": 17.7}}, "400 °C": {"log10_of_the_rate_per_s": {"ωB97M-V": 7.8, "PBE0-D3(BJ)": 8.3, "r²SCAN-D4": 8.3, "ωB97M(2)": 7.8, "CCSD(T)": 7.6}, "spread_across_methods_in_powers_of_ten": 0.7, "in_ωB97M-V": {"set_by": "the products' parting", "ΔH_kJ_per_mol": 126, "log10_of_the_prefactor_of_exp(−ΔH/RT)_per_s": 17.6}}}, "species": [{"species": "AlBr3(OMe2)", "name": "tribromo(dimethyl ether)aluminium", "formula": "C2H6AlBr3O", "spin": "singlet", "starts_relaxed": {"by the learned potential": 32, "by DFT, until clearly higher": 1}, "in_PBE0-D3(BJ)": {"bonds_to_the_centre": [{"ligand": "Br", "count": 3, "distances_Å": {"Al–Br": 2.275}, "bond_order": 0.89, "relaxed_force_constant_N_per_m": 186, "ligand's_intrinsic_charge_e": -0.36}, {"ligand": "OMe2", "count": 1, "distances_Å": {"Al–O": 1.92}, "bond_order": 0.36, "relaxed_force_constant_N_per_m": 134, "ligand's_intrinsic_charge_e": 0.22}], "angles_degrees": {"Br–Al–Br": [115, 116], "Br–Al–O": [100, 103]}, "centre's_charge_e": {"intrinsic": 0.82, "Bader": 2.39}, "dipole_moment_D": 6.21, "highest_filled_level_eV": -7.86, "orbital_gap_eV": 7.24, "zero_point_energy_kJ_per_mol": 227.0, "entropy_at_298_K_J_per_mol_K": 454, "strongest_harmonic_infrared_bands_[cm⁻¹,km/mol]": [[458, 135], [475, 128], [497, 56], [918, 100], [1078, 97]], "atoms_Å": "Al 0.000 0.000 0.000; Br -0.178 -2.059 -0.952; Br -1.857 1.296 -0.110; Br 1.124 0.073 1.967; C 0.723 1.172 -2.545; O 1.207 0.846 -1.231; C 2.575 0.407 -1.256; H 0.737 0.278 -3.170; H -0.292 1.541 -2.430; H 1.366 1.948 -2.961; H 2.652 -0.512 -1.838; H 2.873 0.231 -0.226; H 3.179 1.199 -1.697"}}, {"species": "AlBr3", "name": "aluminium tribromide", "formula": "AlBr3", "spin": "singlet", "starts_relaxed": {"by the learned potential": 16, "by DFT, until clearly higher": 3}, "in_PBE0-D3(BJ)": {"bonds_to_the_centre": [{"ligand": "Br", "count": 3, "distances_Å": {"Al–Br": 2.225}, "bond_order": 1.03, "relaxed_force_constant_N_per_m": 229, "ligand's_intrinsic_charge_e": -0.27}], "angles_degrees": {"Br–Al–Br": [120]}, "centre's_charge_e": {"intrinsic": 0.82, "Bader": 2.31}, "dipole_moment_D": 0.0, "highest_filled_level_eV": -8.61, "orbital_gap_eV": 6.89, "zero_point_energy_kJ_per_mol": 9.5, "entropy_at_298_K_J_per_mol_K": 345, "strongest_harmonic_infrared_bands_[cm⁻¹,km/mol]": [[170, 15], [507, 283]], "atoms_Å": "Al 0.000 0.000 0.000; Br 0.593 -1.362 -1.656; Br -0.031 2.201 -0.326; Br -0.561 -0.838 1.983"}}, {"species": "Me2O", "name": "dimethyl ether", "formula": "C2H6O", "smiles": "COC", "spin": "singlet"}], "run_times": ["search over shapes, conformers and spins, with the learned potential OrbMol-v2, 3 runs (4 to 13 atoms): 13 to 43 s each on 4 vCPUs (AMD EPYC, Intel Xeon).", "PBE0-D3(BJ) relaxations and vibrations, in the DFT code (13 atoms): 237 s on 8 vCPUs (AMD EPYC).", "single points in four functionals, with PBE0's charges and bond orders, in the DFT code (13 atoms): 139 s on 8 vCPUs (AMD EPYC).", "PBE0-D3(BJ) relaxations and vibrations, in the DFT code, 2 runs (4 to 9 atoms): 11 to 179 s each on 4 vCPUs (AMD EPYC).", "single points in four functionals, with PBE0's charges and bond orders, in the DFT code, 2 runs (4 to 9 atoms): 22 to 35 s each on 4 vCPUs (AMD EPYC).", "CCSD(T) in a triple-zeta basis, and MP2 in a quadruple-zeta one, in the DFT code (13 atoms): 318 s on 16 vCPUs (AMD EPYC).", "CCSD(T) in a triple-zeta basis, and MP2 in a quadruple-zeta one, in the DFT code, 2 runs (4 to 9 atoms): 9 to 26 s each on 8 vCPUs (AMD EPYC).", "PBE0-D3(BJ) single points of the two unrelaxed fragments, in the DFT code (4 atoms): 11 s on 4 vCPUs (AMD EPYC)."]}